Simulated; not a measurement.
{"formula": "BaMg2Ga2N4", "space_group": "Cm", "property": "relaxed structure and formation energy", "method": {"name": "r²SCAN", "program": "dft", "known_error": "On compounds other than oxides and halides in our tests, it missed measured formation enthalpies by 0.06 eV per atom and volumes by 1.6% on average. Its competing phases and elements may have used any of our builds. Put on one zero, their energies agreed within 0.13 meV per atom in nine of ten, but about one magnetic run in fifty ended in another state."}, "notes": ["A learned potential took the relaxation's first steps, and DFT finished it. No distortion of lower symmetry was looked for, except any that an order of spins or orbitals brings, so the crystal may be unstable against one.", "The hull is built from a list of measured and predicted phases of these elements, in the same method. Most of those were relaxed by a learned potential and then loosely by DFT, which in a few left the potential's cell as it was.", "A label such as Mg1 counts that element's sites, in the structure's order.", "The formation energy is relative to bcc Ba, hcp Mg, α-Ga and N₂ molecules.", "Our list of phases has no other structure of this formula, so none was compared.", "The gap in r²SCAN is typically 20 to 30% too narrow, by our tests."], "structure": {"cell": {"a": 11.835, "b": 3.412, "c": 8.397, "beta": 134.81}, "sites": [["Ba", "2a", 0, 0, 0], ["Mg", "2a", 0.1766, 0, 0.5504], ["Mg", "2a", 0.636, 0, 0.8142], ["Ga", "2a", 0.3692, 0, 0.1799], ["Ga", "2a", 0.813, 0, 0.4547], ["N", "2a", 0.2498, 0, 0.8574], ["N", "2a", 0.3962, 0, 0.6272], ["N", "2a", 0.5958, 0, 0.3595], ["N", "2a", 0.7859, 0, 0.1969]], "relaxed_in": "r²SCAN", "before_relaxation": {"source": "a calculated one, made by putting other elements into a structure from the Materials Project or the Crystallography Open Database and relaxing it with the learned potential PET-OMat", "space_group": "Cm", "cell": {"a": 11.998, "b": 3.439, "c": 8.5, "beta": 134.87}, "sites": [["Ba", "2a", 0, 0, 0], ["Mg", "2a", 0.1776, 0, 0.5496], ["Mg", "2a", 0.6363, 0, 0.8131], ["Ga", "2a", 0.3698, 0, 0.1783], ["Ga", "2a", 0.8143, 0, 0.4537], ["N", "2a", 0.2502, 0, 0.8554], ["N", "2a", 0.3972, 0, 0.6275], ["N", "2a", 0.5962, 0, 0.3586], ["N", "2a", 0.7853, 0, 0.1945]]}}, "values": {"formation_energy_eV_per_atom": -0.796, "energy_above_hull_meV_per_atom": 0, "cohesive_energy_eV_per_atom": 4.16, "band_gap_eV": 2.49, "gap_is_direct": true, "least_direct_gap_eV": 2.49, "density_g_per_cm3": 5.27, "volume_Å3_per_atom": 13.36, "magnetic_order": "none", "dimensions_of_bonding": 3, "is_polar": true, "nearest_neighbours_Å": {"Ga–N": 1.94, "Mg–N": 2.04, "Ba–N": 2.85}, "neighbours": {"Ba": "8 N at 2.85 to 3.03 Å [BaN₈ cube]", "Mg1": "4 N (3 at 2.06 and 1 at 2.19 Å) [MgN₄, with angles of 92, 105, 112 and 122°]", "Mg2": "4 N (2 at 2.04, 1 at 2.06 and 1 at 2.33 Å) [MgN₄, with angles of 89, 111, 113 and 121°]", "Ga1 and Ga2": "4 N at 1.94 to 2.09 Å [GaN₄, with angles of 97 to 118°]", "N1": "1 Ga at 1.98 Å, 3 Mg (2 at 2.04 and 1 at 2.06 Å) and 2 Ba at 2.85 Å", "N2": "2 Ga at 1.99 Å, 2 Mg at 2.06 and 2.19 Å and 2 Ba at 2.97 Å", "N3": "2 Ga at 1.94 and 2.09 Å, 2 Mg at 2.06 Å and 2 Ba at 2.91 Å", "N4": "3 Ga (1 at 1.95 and 2 at 2.02 Å), 1 Mg at 2.33 Å and 2 Ba at 3.03 Å"}, "shortest_distances_of_other_pairs_Å": {"Mg–Ga": 2.83, "Mg–Mg": 3.09, "Ga–Ga": 3.29, "Ba–Ga": 3.3, "Ba–Mg": 3.38, "Ba–Ba": 3.41}, "lowest_mixture_of_other_formulas": [{"formula": "Mg3N2", "space_group": "Ia-3", "share_of_atoms": 0.37, "formation_energy_eV_per_atom": -0.922, "structure_is_from": "the Materials Project"}, {"formula": "Ba3Ga2N4", "space_group": "Pnna", "share_of_atoms": 0.333, "formation_energy_eV_per_atom": -0.719, "structure_is_from": "the Materials Project"}, {"formula": "GaN", "space_group": "P6_3mc", "share_of_atoms": 0.296, "formation_energy_eV_per_atom": -0.653, "structure_is_from": "the Materials Project"}], "energy_above_that_mixture_meV_per_atom": -21}, "notes_on_the_results": {"notes": ["Through its 8 N, Ba shares faces with 2 Ba, edges with 6 Mg and 6 Ga, and corners with 4 Mg and 4 Ga. Through its 4 N, each Mg shares edges with 3 Ba and 2 Ga, and corners with 2 Ba, 5 Mg (Mg–N–Mg 98 to 159°) and 3 Ga. Through its 4 N, each Ga shares edges with 3 Ba and 2 Mg, and corners with 2 Ba, 3 Mg and 5 Ga (Ga–N–Ga 112 to 162°).", "The relaxed crystal is itself among the listed phases, one built by analogy with a form of SrMg₂Ga₂N₄.", "No moments survive from a start with parallel spins.", "The band gap is direct, at Γ."]}, "run_times": {"relaxation_and_ground_state": ["The learned potential PET-MAD, first guess at the structure, which DFT may not use (9 atoms): 10 s on 4 vCPUs (Intel Xeon).", "r²SCAN single point, 2 runs (9 atoms): 9 s (81 k-points, spin-polarised) and 14 s (375 k-points) on 4 vCPUs (AMD EPYC).", "r²SCAN relaxation (9 atoms, 81 k-points, 5 steps): 14 s on 4 vCPUs (AMD EPYC).", "r²SCAN single point with band energies, 2 runs (9 atoms, 81 k-points): 5 s (bands at 5 k-points) and 14 s (bands at 154 k-points) on 4 vCPUs (AMD EPYC).", "Together these used 4.4 vCPU-minutes."]}}